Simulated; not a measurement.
{"formula": "MgCr4Se8", "space_group": "F-43m", "property": "phonon spectrum", "method": {"name": "harmonic phonons by finite displacements in r²SCAN", "program": "The DFT code for the forces and phonopy 4.13 for the interpolation, with our own scripts for the force constants and sums", "known_error": "In our tests on crystals that r²SCAN makes magnetic metals, the highest optical frequency at Γ, without any longitudinal shift, was typically 4% from the measured one and at worst 19% (12 crystals), but it gave a stable ferromagnet (hcp Co) a large imaginary mode in two programs."}, "notes": ["The force constants are from frozen waves at 3 distinct wavevectors, on a superlattice that is at least 14 Å across.", "The electrons are smeared by 0.15 eV, which weakens any anomaly that comes from the Fermi surface.", "The sums over the modes are given whether or not the crystal survives to each temperature, and leave out anharmonicity, thermal expansion, the electrons' part and the spins' part.", "The k-points can move a metal's low modes far: in our tests a denser mesh raised one by half in one metal, and made a large imaginary one real in another.", "An instability that the Fermi surface causes between the calculated wavevectors could be missed, as could a weak one to a uniform strain.", "The Debye temperature is that of a Debye spectrum with the same mean frequency, and can lie far from the usual one, which rests on the sound waves.", "The dispersion's lines are in the reciprocal axes of the conventional cell, and run from Γ up to the wave that doubles the primitive cell. A point with * is interpolated, which is least sure for the lowest branches, and can make a real mode imaginary.", "The remaining notes are on the crystal's structure and ground state.", "Without a U, r²SCAN can turn an insulating sulfide or selenide with moments into a metal, as r²SCAN did GaV₄S₈ in our tests, though most such metals had no gap in HSE06 either.", "r²SCAN can give a metal moments that are too large, or that the real one lacks, and can choose the wrong order."], "caution": "Some of these results are doubtful; see the notes after them.", "values": {"has_imaginary_modes": false, "highest_frequency_cm-1": 319, "optical_frequencies_at_gamma_cm-1": [86, 86, 86, 87, 87, 87, 126, 126, 132, 132, 132, 135, 135, 135, 141, 141, 160, 165, 165, 165, 198, 198, 201, 201, 201, 205, 205, 205, 224, 254, 254, 254, 263, 315, 315, 315], "frequencies_at_zone_boundary_cm-1": {"L": [40, 40, 70, 70, 77, 77, 87, 87, 104, 110, 110, 127, 134, 134, 137, 142, 142, 151, 151, 154, 161, 161, 171, 190, 200, 200, 201, 203, 203, 215, 215, 236, 249, 249, 255, 265, 315, 315, 318], "X": [52, 52, 59, 59, 85, 85, 89, 89, 100, 105, 124, 124, 132, 132, 138, 140, 146, 146, 151, 157, 157, 160, 164, 189, 202, 204, 204, 205, 214, 214, 223, 231, 250, 250, 253, 255, 315, 315, 319]}, "dispersion_cm-1": {"(ζ, 0, 0)": {"ζ = 0": [0, 0, 0, 86, 86, 86, 87, 87, 87, 126, 126, 132, 132, 132, 135, 135, 135, 141, 141, 159, 165, 165, 165, 198, 198, 201, 201, 201, 205, 205, 205, 224, 254, 254, 254, 263, 315, 315, 315], "ζ = 1/2*": [32, 32, 55, 76, 76, 87, 87, 92, 98, 105, 116, 132, 132, 136, 141, 141, 141, 141, 145, 158, 161, 161, 168, 198, 200, 203, 203, 204, 208, 208, 208, 225, 253, 253, 256, 260, 315, 315, 317], "ζ = 1": [52, 52, 59, 59, 85, 85, 89, 89, 100, 105, 124, 124, 132, 132, 138, 140, 146, 146, 151, 157, 157, 160, 164, 189, 202, 204, 204, 205, 214, 214, 223, 231, 250, 250, 253, 255, 315, 315, 319]}, "(ζ, ζ, 0)": {"ζ = 0": [0, 0, 0, 86, 86, 86, 87, 87, 87, 126, 126, 132, 132, 132, 135, 135, 135, 141, 141, 159, 165, 165, 165, 198, 198, 201, 201, 201, 205, 205, 205, 224, 254, 254, 254, 263, 315, 315, 315], "ζ = 1/2*": [40, 46, 64, 67, 80, 82, 87, 91, 102, 106, 109, 130, 133, 137, 137, 141, 141, 148, 151, 152, 161, 162, 169, 191, 200, 202, 202, 204, 209, 213, 214, 231, 249, 253, 256, 262, 315, 315, 318], "ζ = 1": [52, 52, 59, 59, 85, 85, 89, 89, 100, 105, 124, 124, 132, 132, 138, 140, 146, 146, 151, 157, 157, 160, 164, 189, 202, 204, 204, 205, 214, 214, 223, 231, 250, 250, 253, 255, 315, 315, 319]}, "(ζ, ζ, ζ)": {"ζ = 0": [0, 0, 0, 86, 86, 86, 87, 87, 87, 126, 126, 132, 132, 132, 135, 135, 135, 141, 141, 159, 165, 165, 165, 198, 198, 201, 201, 201, 205, 205, 205, 224, 254, 254, 254, 263, 315, 315, 315], "ζ = 1/4*": [25, 25, 53, 80, 80, 82, 88, 88, 96, 113, 113, 133, 134, 134, 135, 140, 140, 148, 148, 153, 163, 163, 168, 199, 199, 201, 202, 204, 204, 208, 208, 227, 252, 252, 258, 262, 315, 315, 317], "ζ = 1/2": [40, 40, 70, 70, 77, 77, 87, 87, 104, 110, 110, 127, 134, 134, 137, 142, 142, 151, 151, 154, 161, 161, 171, 190, 200, 200, 201, 203, 203, 215, 215, 236, 249, 249, 255, 265, 315, 315, 318]}}, "density_of_states": {"bin_width_cm-1": 20, "percent_of_modes": [0, 2, 4, 7, 10, 6, 12, 12, 6, 4, 16, 3, 9, 2, 0, 8]}, "mean_frequency_cm-1": 166, "mean_frequency_by_element_cm-1": {"Mg": 267, "Cr": 186, "Se": 143}, "debye_temperature_of_the_mean_frequency_K": 318, "widest_gap_cm-1": 50, "branch_groups": [{"branches": 23, "range_cm-1": [0, 171], "kinetic_energy_percent": {"Se": 83, "Cr": 14}}, {"branches": 9, "range_cm-1": [184, 236], "kinetic_energy_percent": {"Cr": 65, "Se": 35}}, {"branches": 4, "range_cm-1": [248, 265], "kinetic_energy_percent": {"Cr": 72, "Se": 27}}, {"branches": 3, "range_cm-1": [315, 319], "kinetic_energy_percent": {"Mg": 73, "Se": 26}}], "zero_point_energy_meV_per_atom": 30.8, "vibrational_free_energy_meV_per_atom": {"50 K": 30, "100 K": 26, "200 K": 7, "298 K": -24, "600 K": -160, "1000 K": -400}, "vibrational_entropy_J_per_K_mol_atoms": {"50 K": 3.8, "100 K": 11.8, "200 K": 25.1, "298 K": 34.2, "600 K": 51.1, "1000 K": 63.7}, "isochoric_heat_capacity_J_per_K_mol_atoms": {"50 K": 7.4, "100 K": 15.9, "200 K": 21.8, "298 K": 23.4, "600 K": 24.6, "1000 K": 24.8}, "isochoric_specific_heat_at_298_K_J_per_g_K": 0.353, "mean_on_site_force_constant_N_per_m": {"Mg": 112, "Cr": 120, "Se": 112}, "rms_displacement_along_one_axis_at_298_K_Å": {"Mg": 0.11, "Cr": 0.105, "Se": 0.103}, "rms_displacement_along_one_axis_at_0_K_Å": {"Mg": 0.058, "Cr": 0.047, "Se": 0.044}}, "structure": {"cell": {"a": 10.46}, "sites": [["Mg", "4a", 0, 0, 0], ["Cr", "16e", 0.3815, 0.3815, 0.3815], ["Se", "16e", 0.1378, 0.1378, 0.1378], ["Se", "16e", 0.6205, 0.6205, 0.6205]], "relaxed_in": "r²SCAN", "starting_structure": "a calculated one from the Alexandria database"}, "ground_state": {"method": "r²SCAN", "program": "dft", "energy_above_hull_meV_per_atom": 46, "magnetic_order": "ferromagnetic"}, "notes_on_the_results": {"notes": ["The zone's boundary is listed only where a wave doubles the cell. The softest mode there has 74% of its kinetic energy on Se and 24% on Cr, and moves the atoms mostly across the wavevector.", "It's calculated as a metal, without LO–TO splitting, so if the real crystal has a gap, the top of each band of modes may be too low.", "The forces are those of its calculated ferromagnetic order at 0 K."]}, "run_times": {"this_property": ["r²SCAN single point (13 atoms, 128 k-points, spin-polarised): 26 s on 4 vCPUs (AMD EPYC).", "r²SCAN single point, 23 runs (spin-polarised): from 39 s (13 atoms, 128 k-points) to 3.1 min (26 atoms, 64 k-points) on 16 vCPUs, summing to 31 min.", "phonopy, phonon spectrum and thermal properties from given force constants (13 atoms): 2 s on 4 vCPUs (AMD EPYC).", "phonopy, phonon density of states from given force constants (13 atoms): 2 s on 4 vCPUs (AMD EPYC).", "phonopy, phonon dispersion from given force constants (13 atoms): 2 s on 4 vCPUs (AMD EPYC).", "Together these used 8.4 vCPU-hours."]}}